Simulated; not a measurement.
{"formula": "Cs3AuPb4", "space_group": "Pmmn", "property": "Mössbauer parameters", "of": {"nucleus": "197Au"}, "method": {"name": "r²SCAN", "program": "dft", "known_error": "Those of linear gold(I) were 11 to 38% too small, and those of square-planar gold(III) up to 1.9 mm/s off, most of all where the measured one is near zero."}, "notes": ["Spin–orbit coupling is left out, which can move the gradients at and beside Au and Pb. In our tests it moved some heavy elements' by next to nothing, and Bi's in Bi₂Se₃ by over half.", "The line was fitted to shifts from −1.47 to +2.45 mm/s, so one outside that range may be further off.", "The remaining notes are on the crystal's structure and ground state.", "In an intermetallic compound, boride, carbide or silicide of a transition metal, the gap in r²SCAN can be too wide as well as too narrow."], "values": {"sites": {"Au": {"isomer_shift_mm_per_s": null, "quadrupole_splitting_mm_per_s": -4.03, "Vzz_1e21_V_per_m2": -37.9, "asymmetry": 0.1, "Vzz_axis": "along c"}}}, "structure": {"origin_choice": 2, "cell": {"a": 7.477, "b": 14.1, "c": 6.934}, "sites": [["Cs", "2a", 0.25, 0.25, 0.0479], ["Cs", "4e", 0.25, 0.0021, 0.6743], ["Au", "2b", 0.25, 0.75, 0.8158], ["Pb", "4e", 0.25, 0.6357, 0.1676], ["Pb", "4f", 0.5318, 0.25, 0.5345]], "relaxed_in": "r²SCAN", "starting_structure": "a calculated one from the Materials Project"}, "ground_state": {"method": "r²SCAN", "program": "dft", "energy_above_hull_meV_per_atom": 0, "magnetic_order": "none"}, "notes_on_the_results": {"notes": ["The parameters are for atoms at rest. Velocities are for the γ ray of 77.3 keV. The splitting has the sign of eQVzz, for the ground level's tabulated quadrupole moment Q of +547 mb (Stone, IAEA, INDC(NDS)-0833, 2021).", "At Au the isomer shift comes out as +3.80 mm/s.", "By Löwdin's projections in the DFT code, Au's d orbitals hold 9.72 electrons, and dxy + dx²−y² − (dxz + dyz)/2 − dz² is +0.08, with z along the axis of Vzz. These counts move charge from anions to cations, so they compare only between sites with like neighbours, and to about 0.03 electron. A positive imbalance makes Vzz more positive, but uneven p orbitals, which aren't counted, often outweigh it.", "The isomer shift is against a source in Pt, from the density at the nucleus by a straight line that is fitted to the measured shifts of 12 sites. It misses those by nearly a fifth of their range, so the shift isn't given as a value."]}, "run_times": {"this_property": ["r²SCAN single point with electric field gradients (16 atoms, 60 k-points): 70 s on 4 vCPUs (Intel Xeon).", "r²SCAN single point (16 atoms, 60 k-points): 64 s on 4 vCPUs (Intel Xeon).", "Together these used 8.9 vCPU-minutes."]}}